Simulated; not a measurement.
{"formula": "AuTeO4", "space_group": "P2_1/c", "property": "relaxed structure and formation energy", "method": {"name": "r²SCAN", "program": "dft", "known_error": "On oxides and halides in our tests, it missed measured formation enthalpies by 0.07 eV per atom and volumes by 1% on average. Its competing phases and elements may have used any of our builds. Put on one zero, their energies agreed within 0.13 meV per atom in nine of ten, but about one magnetic run in fifty ended in another state."}, "notes": ["A learned potential took the relaxation's first steps, and DFT finished it. No distortion of lower symmetry was looked for, except any that an order of spins or orbitals brings, so the crystal may be unstable against one.", "The values with spin–orbit coupling rest on a further run, with no atom moved and the spins started along c. All the others leave it out.", "The hull is built from a list of measured and predicted phases of these elements, in the same method. Most of those were relaxed by a learned potential and then loosely by DFT, which in a few left the potential's cell as it was.", "In our tests the cohesive energies of 22 transition metals missed by 0.4 eV per atom on average, and a compound carries its elements' errors in proportion.", "A label such as O1 counts that element's sites, in the structure's order.", "The formation energy is relative to fcc Au, trigonal Te and O₂ molecules.", "Without a U, r²SCAN can turn an insulating oxide or halide with moments into a metal.", "r²SCAN can give a metal moments that are too large, or that the real one lacks, and can choose the wrong order."], "caution": "Some of these results are doubtful; see the notes after them.", "values": {"formation_energy_eV_per_atom": -0.589, "energy_above_hull_meV_per_atom": 72, "cohesive_energy_eV_per_atom": 3.43, "band_gap_eV": 0.0, "states_at_fermi_level_per_eV_per_atom": 0.06, "unenhanced_sommerfeld_coefficient_mJ_per_K2_per_mol_of_atoms": 0.14, "density_g_per_cm3": 8.87, "volume_Å3_per_atom": 12.12, "magnetic_order": "antiferromagnetic", "kind_of_order_is_decided_in_this_method": true, "net_moment_μB_per_formula_unit": 0.0, "formation_energy_with_spin_orbit_eV_per_atom": -0.579, "band_gap_with_spin_orbit_eV": 0.0, "states_at_fermi_level_with_spin_orbit_per_eV_per_atom": 0.07, "dimensions_of_bonding": 3, "is_polar": false, "nearest_neighbours_Å": {"Te–O": 1.94, "Au–O": 2.09}, "neighbours": {"Au": "6 O (2 at 2.09, 2 at 2.23 and 2 at 2.85 Å) [AuO₄ square, angles 84 to 96°; 2 more O at 3.01 Å]", "Te": "6 O (4 at 1.94 and 2 at 1.96 Å) [TeO₆ octahedron, angles 87 to 93°]", "O1": "1 Te at 1.94 Å and 2 Au at 2.09 and 2.23 Å", "O2": "2 Te at 1.94 and 1.96 Å (136° apart) and 1 Au at 2.85 Å"}, "shortest_distances_of_other_pairs_Å": {"Au–Au": 3.62}, "lowest_mixture_of_other_formulas": [{"formula": "TeO3", "space_group": "R-3c", "share_of_atoms": 0.667, "formation_energy_eV_per_atom": -0.932, "structure_is_from": "the Materials Project"}, {"formula": "Au2O3", "space_group": "Fdd2", "share_of_atoms": 0.278, "formation_energy_eV_per_atom": -0.144, "structure_is_from": "the Materials Project"}, {"formula": "Au", "share_of_atoms": 0.056}], "energy_above_that_mixture_meV_per_atom": 72}, "structure": {"cell": {"a": 5.807, "b": 4.825, "c": 5.392, "beta": 105.66}, "sites": [["Au", "2a", 0, 0, 0], ["Te", "2d", 0.5, 0, 0.5], ["O", "4e", 0.1763, 0.1372, 0.3707], ["O", "4e", 0.3986, 0.6809, 0.2776]], "relaxed_in": "r²SCAN", "before_relaxation": {"source": "a calculated one from the Alexandria database", "space_group": "P2_1/c", "cell": {"a": 5.883, "b": 4.889, "c": 5.51, "beta": 106.21}, "sites": [["Au", "2a", 0, 0, 0], ["Te", "2d", 0.5, 0, 0.5], ["O", "4e", 0.1698, 0.1459, 0.3661], ["O", "4e", 0.3917, 0.6853, 0.2707]]}}, "notes_on_the_results": {"notes": ["The states at the Fermi level are averaged over about 0.1 eV. Its bands overlap so little that this average may be what gives it most of them, so they and the Sommerfeld coefficient are only rough.", "Through its 6 O, Au shares edges with 2 Te, and corners with 4 Au (Au–O–Au 114°) and 4 Te. Through its 6 O, Te shares edges with 2 Au, and corners with 4 Au and 4 Te (Te–O–Te 136°).", "Another structure of this formula, one built by analogy with a form of CuTeO₄, in space group P2_1/c too but with its atoms arranged differently, lies 15 meV per atom above the crystal.", "It has no gap, as the valence and conduction bands overlap, by at least 0.08 eV.", "With spin–orbit coupling it has no gap, as the valence and conduction bands overlap by at least 0.21 eV. Without it there is none, as they overlap by at least 0.08 eV. The two overlaps come from different k-points, so a change in them needn't all be the coupling's."]}, "run_times": {"relaxation_and_ground_state": ["The learned potential PET-MAD, first guess at the structure, which DFT may not use (12 atoms): 12 s on 4 vCPUs (AMD EPYC).", "r²SCAN single point, 10 runs (12 atoms): from 9 s (120 k-points, light settings) to 24 s (120 k-points, spin-polarised, light settings) on 4 vCPUs (AMD EPYC), summing to 2.1 min.", "r²SCAN single point, 11 runs: from 7 s (12 atoms, 120 k-points, spin-polarised, light settings) to 42 s (12 atoms, 648 k-points, spin-polarised) on 16 vCPUs (AMD EPYC), summing to 2.6 min.", "r²SCAN relaxation, 5 runs (12 atoms, 240 k-points, spin-polarised): from 24 s to 34 s (both of those: 6 steps) on 16 vCPUs (AMD EPYC), summing to 2.5 min.", "r²SCAN single point with band energies, 3 runs (12 atoms, 648 k-points, spin-polarised): from 30 s (bands at 45 k-points) to 63 s (bands at 754 k-points) on 16 vCPUs (AMD EPYC), summing to 2.1 min.", "r²SCAN single point with density of states (12 atoms, 126 k-points, 1,008-point k-mesh for the density of states, spin-polarised): 21 s on 16 vCPUs (AMD EPYC).", "r²SCAN+SOC single point with density of states (12 atoms, 126 k-points, 1,008-point k-mesh for the density of states): 52 s on 16 vCPUs (AMD EPYC).", "r²SCAN+SOC single point with band energies (12 atoms, 126 k-points, bands at 21 k-points): 19 s on 16 vCPUs (AMD EPYC).", "Together these used 2.5 vCPU-hours."]}}